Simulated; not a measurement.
{"formula": "Eu4Bi3", "space_group": "I-43d", "property": "Mössbauer parameters", "of": {"nucleus": "151Eu"}, "method": {"name": "r²SCAN+rVV10", "program": "dft", "known_error": "In our tests its isomer shifts missed 26 measured ones by 1.3 mm/s on average, of a range of 14."}, "notes": ["The parameters are for atoms at rest. Velocities are for the γ ray of 21.54 keV. The coupling is eQVzz, for the ground level's tabulated quadrupole moment Q of +903 mb (Stone, IAEA, INDC(NDS)-0833, 2021).", "The isomer shift is against EuF₃, from the density at the nucleus by a straight line that is fitted to the measured shifts of 26 sites. It spreads the shifts of Eu(II) about half as widely again as they are measured. For Eu(III) it has held only in oxides and a fluoride. Beside Cl and Br, r²SCAN left that ion partly divalent, and its shift 4 mm/s too low. We haven't compared this nucleus's calculated couplings with measured ones.", "Spin–orbit coupling is left out, which can move the gradients at and beside Eu and Bi. In our tests it moved some heavy elements' by next to nothing, and Bi's in Bi₂Se₃ by over half.", "The gradients are those of the magnetic state, whose order, uneven filling of the orbitals or slight distortion can give a site a gradient or an asymmetry that the structure's symmetry forbids.", "In a metal, Eu that is really trivalent or of intermediate valence can come out too nearly divalent, with a shift that is several mm/s too low.", "A range runs over a site's atoms, which the magnetic state makes differ.", "The remaining notes are on the crystal's structure and ground state.", "r²SCAN can make the volume of a compound of divalent Eu 5% too small."], "caution": "The crystal's structure or ground state is in some doubt; see the notes after the results.", "structure": {"cell": {"a": 9.81}, "sites": [["Eu", "16c", 0.0725, 0.0725, 0.0725], ["Bi", "12a", 0.375, 0, 0.25]], "relaxed_in": "r²SCAN+rVV10", "starting_structure": "a calculated one from the Materials Project"}, "values": {"sites": {"Eu": {"isomer_shift_mm_per_s": -9.1, "quadrupole_coupling_mm_per_s": -4.37, "Vzz_1e21_V_per_m2": -3.47, "asymmetry": {"from": 0.12, "to": 0.2}}}}, "ground_state": {"method": "r²SCAN+rVV10", "program": "dft", "energy_above_hull_meV_per_atom": 0, "magnetic_order": "antiferromagnetic", "kind_of_order_is_decided_in_this_method": false}, "notes_on_the_results": {"notes": ["No hyperfine field is given, since in our tests at Eu and Gd its contact part was 3 to 8 times the whole measured field.", "The remaining notes are on the crystal's structure and ground state.", "The magnetic order is undecided, since the lowest states are too close to rank with confidence.", "r²SCAN puts europium's filled 4f states too high, which often closes a gap. In that functional the crystal's electrons nearly fill whole bands, so the real one may well be a semiconductor.", "Spin–orbit coupling takes the ground state's density of states at the Fermi level from 1.36 to 2.80 per eV per atom. So large a change may come from a sharp peak, and is then unreliable.", "r²SCAN+rVV10 can choose the wrong magnetic order in a metal."]}, "run_times": {"this_property": ["r²SCAN+rVV10 single point with electric field gradients, 2 runs (28 atoms, spin-polarised): 2.9 min (54 k-points) and 5.1 min (108 k-points) on 16 vCPUs (AMD EPYC)."]}}